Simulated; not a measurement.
{"formula": "Tl3ScPu2Se6", "space_group": "C2/m", "property": "band gap", "method": {"name": "HSE06, without phonons or spin–orbit coupling", "program": "dft", "known_error": "We have no test on such magnets, and in our tests on four magnetic dioxides of actinides HSE06 missed the measured gap by 0.3 eV on average."}, "notes": ["Whether the gap is direct is judged in the zone of the magnetic cell, which is 4 times as large as the crystal's primitive cell and folds its bands.", "Spin–orbit coupling, which is left out, splits a partly filled f shell, and may change this gap markedly.", "The remaining notes are on the crystal's structure and ground state.", "A partly filled 5f shell has several states in r²SCAN, and a calculation can end in one that is up to 0.1 eV per atom above the lowest, with another gap and another ranking of the magnetic orders.", "r²SCAN puts the filled 5f levels of plutonium too high and the empty ones too low, so the real gap may be much wider than r²SCAN's.", "r²SCAN+rVV10 can choose the wrong magnetic order, or give one to a crystal that really has none."], "caution": "The crystal's structure or ground state is in some doubt; see the notes after the results.", "values": {"band_gap_eV": 1.89, "gap_type": "indirect", "least_direct_gap_eV": 1.92, "band_gap_with_spin_orbit_eV": null}, "structure": {"cell": {"a": 7.204, "b": 12.441, "c": 7.981, "beta": 107.4}, "sites": [["Tl", "2a", 0, 0, 0], ["Tl", "4g", 0, 0.329, 0], ["Sc", "2d", 0, 0.5, 0.5], ["Pu", "4h", 0, 0.1661, 0.5], ["Se", "4i", 0.2534, 0, 0.7077], ["Se", "8j", 0.2253, 0.3422, 0.7024]], "relaxed_in": "r²SCAN+rVV10", "starting_structure": "a calculated one from the Alexandria database"}, "ground_state": {"method": "r²SCAN+rVV10", "program": "dft", "energy_above_hull_meV_per_atom": 6, "band_gap_eV": 0.86, "band_gap_with_spin_orbit_eV": 0.69, "magnetic_order": "antiferromagnetic"}, "notes_on_the_results": {"notes": ["HSE06 with spin–orbit coupling isn't set up here for magnets. The change that the coupling makes in r²SCAN+rVV10 would leave a gap of 1.73 eV, but what it does to this partly filled shell there needn't hold in HSE06.", "The remaining notes are on the crystal's structure and ground state.", "The ground state's moments on plutonium are the spins alone, without the orbital moments that spin–orbit coupling brings. The real moments on plutonium, and their order, may be quite different, or they may vanish.", "In its magnetic order, a distortion shifts atoms by up to 0.02 Å, which is averaged out in the structure that is given.", "The ground state's band edges weren't searched for again with spin–orbit coupling, so its gap with that may be too wide."]}, "run_times": {"this_property": ["HSE06 single point with band energies, 2 runs (48 atoms, 4 k-points, bands at 3 k-points, spin-polarised): 5.5 to 7.8 h each on 32 vCPUs.", "PBEsol+U single point (48 atoms, 3 k-points, spin-polarised): 6.3 min on 4 vCPUs (AMD EPYC).", "PBEsol+U single point (48 atoms, 3 k-points, spin-polarised): 9.1 min on 16 vCPUs (Intel Xeon).", "PBEsol+U search for the lowest filling of the orbitals, with its SCF unconverged (48 atoms, 3 k-points, spin-polarised, light settings): 5.5 min on 4 vCPUs (AMD EPYC).", "Together these used 430 vCPU-hours."]}}